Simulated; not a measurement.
{"property": "hyperfine couplings of a paramagnetic defect, as ESR and ENDOR would see them", "host": "silicon", "formula": "Si", "defect": "Au on a site of Si next to an interstitial Li", "symbol": "Au_Si–Li_i", "charge": 0, "spin_S": "1", "method": "Every coupling is calculated by DFT, and not measured, in the plane-wave PAW program VASP 6.6.1 (a patched build), with the tensors as in Szász, Hornos, Marsman and Gali (Phys. Rev. B 88, 075202). Each is under its method's name: the screened hybrid HSE06; DD-PBE0, an unscreened hybrid with a share of 1/ε∞ = 0.089 of exact exchange (with ε∞ from HSE06 in our DFT code); the meta-GGA r²SCAN; or the GGA PBEsol. With less exact exchange a trapped carrier tends to spread further. The cell has 216 sites, on r²SCAN's lattice from our DFT code, with the Γ point alone, a cutoff of 435 eV and the PAW files Au, Li_sv_GW and Si_GW. The starting structure and the spin came from an earlier search over sites, shapes and spins, in r²SCAN and HSE06 in our DFT code. HSE06 relaxed it at that spin, aiming at forces under 0.05 eV/Å. Each method was then made self-consistent at that one structure and spin, from HSE06's orbitals. To show the one k-point's error, which is probably smaller in the hybrids, PBEsol was also run on a 2×2×2 Monkhorst–Pack mesh. The contact term includes VASP's perturbative term for the core's polarisation at Au, which VASP finds with a GGA's potential in every method. It leaves out the frozen core's polarisation at Si. No quadrupole coupling is given for Au, as the field gradient there depends too much on the PAW file or on spin–orbit coupling. No zero-field splitting is given, since this method can't give one for spins on heavier atoms or on separate anions. The calculation is scalar-relativistic, with no spin–orbit coupling, and so has no g shift and no orbital term. It has no vibrations either. Nuclear spins, moments and abundances are from EasySpin's table, after Stone (IAEA INDC(NDS)-0658 and 0650).", "lab_check": "For transition-metal guests' own nuclei, the method missed its check against 28 measured couplings: HSE06's median error in a coupling's size was 39%, with 8 within 30%. DD-PBE0's was 39%, r²SCAN's 51% and PBEsol's 48%. Even the 16 d³ and d⁵ ions of V to Fe, which have little orbital moment, were all too small in size in HSE06, by 30 to 57%. The 5 d⁷ and d⁸ ions of Co, Ni and Cu, whose orbital term is left out, were all too large, by 15 to 216%. For nuclei other than transition-metal guests' own, the method passed its check against 73 measured couplings of 45 centres: HSE06's median error in a coupling's size was 7%, with 65 within 30%. DD-PBE0's was 7%, r²SCAN's 10% and PBEsol's 19%. HSE06's median error in 16 measured quadrupole couplings' sizes was 8%, and 58 of 71 centres had the point group of their source's model. Signs weren't checked, and many of the measured values were read from abstracts or from others' tables. Another 8 measured centres have no finished calculation.", "known_error": "In tests in HSE06 on a few centres, the largest coupling of the atom with the most spin changed by up to 7% in a cell twice as large (5 centres, in SiC, AlN, Si₃N₄ and HfO₂), by up to 3% with a higher cutoff and finer grids (9 centres), and by under 1% when relaxed further (10). In the first two of those tests, weaker couplings changed by up to 11% and 6%. All of those were at the Γ point. For five more centres in smaller cells of InGaZnO₄, In₂O₃ and ZnO, three of them at a mean-value point, the higher cutoff and finer grids changed none by over 4%. In narrower gaps the spin reaches further, and the errors are larger: for Se⁺ in Si, in PBEsol, 512 sites on a mesh changed the nearest Si's coupling by about 20%, and a weaker one by over a factor of two. Each PAW file was tested on a few small radicals or free ions, against all-electron X2C in PySCF in the same functional, with the coupling's operator by our own code. Each isotope below has VASP's error in a for the worst test with s-like spin, and for the worst with pure p or d spin, whose a comes from polarisation alone, where there was such a test. Those errors are percentages of the all-electron HSE06 value, and a positive one lies on the side away from zero. With p or d spin, much of r²SCAN's and PBEsol's difference from HSE06 in a is this error in the core's treatment, so b and the atoms' spins compare the functionals more fairly. The field gradients weren't tested in that way. Quadrupole couplings of B, Zn, Ga, Ge and In may be somewhat off. Searching 61 defects again, with three times the random moves, found a lower state at 7 of their 183 stable charges (4%).", "definitions": "Couplings are for H = S·A·I, with the state's whole spin S, and include the sign of the isotope's magnetic moment. The isotropic part a is the contact term. The axial part b is half of the dipolar principal value of largest size, so an axial tensor has a + 2b along its axis and a − b across it. At g = 2, 28.0 MHz splits a line by 1 mT. Vzz is the electric field gradient's principal value of largest size, and η is |Vxx − Vyy|/|Vzz|. In the methods other than HSE06, b and Vzz are from the principal values whose axes lie nearest to HSE06's. An atom's spin is the net spin, in electrons, of all the space that is nearer to it than to any other atom, so a vacancy's is shared among its neighbours. The parts by angular momentum are those within its PAW sphere, which misses much of a diffuse orbital and can take in some of a neighbour's. Places are in Å from the defect's middle. They and the axes are in the Cartesian frame of the primitive cell below. A small v is a vacancy.", "notes": ["Another state, with S = 0, was relaxed too, and in HSE06 lies 0.09 eV above this one, which is too close to tell which is the ground state.", "Spin lies in the d shell of Au. Except in high-spin d⁵ and octahedral d³, the missing orbital term can change its couplings by up to a factor of three, or even their sign.", "The quadrupole coupling of Li may be somewhat too large. "], "structure_in_HSE06": {"in_words": "One Li lies between the sites, with 9 Si at 2.47 to 2.76 Å and 1 Au at 2.48 Å. One Au lies on a 4-fold site of Si, with 4 Si at 2.36 to 2.45 Å and 1 Li at 2.48 Å. Those two atoms are 2.48 Å apart.", "atoms_as_element_x_y_z_spin": ["Li -0.72 -0.71 0.71 0.03", "Au 0.72 0.71 -0.71 0.35", "Si 2.07 2.09 -2.08 0.02", "Si 1.99 -0.77 0.77 0.25", "Si -0.77 -0.76 -1.99 0.25", "Si -0.76 2.00 0.76 0.25", "Si -2.15 0.69 2.15 0.01", "Si -2.16 -2.15 -0.68 0.01", "Si 0.68 -2.15 2.16 0.01", "Si -0.74 -3.47 0.73 0.00", "Si -0.74 -0.73 3.47 0.00", "Si -3.47 -0.73 0.73 0.00"]}, "spin_on_all_atoms_by_element": {"HSE06": {"Au": 0.35, "Li": 0.03, "Si": 1.62}, "DD-PBE0": {"Au": 0.33, "Li": 0.03, "Si": 1.64}, "r²SCAN": {"Au": 0.33, "Li": 0.03, "Si": 1.64}, "PBEsol": {"Au": 0.29, "Li": 0.03, "Si": 1.68}, "PBEsol on the mesh": {"Au": 0.29, "Li": 0.03, "Si": 1.68}}, "isotopes": {"¹⁹⁷Au": {"I": "3/2", "γ/2π_MHz/T": 0.741, "Q_barn": 0.547, "natural_abundance_percent": 100.0, "tests_on_radicals": {"with pure d spin": {"all_electron_a_in_HSE06_MHz": -179, "VASP's_error_percent": {"HSE06": -9, "PBEsol": 14}}, "with s-like spin": {"all_electron_a_in_HSE06_MHz": 2786, "VASP's_error_percent": {"HSE06": 5, "r²SCAN": 8, "PBEsol": 12}}, "VASP's_error_in_b_in_HSE06_percent": 25}}, "⁷Li": {"I": "3/2", "γ/2π_MHz/T": 16.548, "Q_barn": -0.04, "natural_abundance_percent": 92.41, "tests_on_radicals": {"with s-like spin": {"all_electron_a_in_HSE06_MHz": 385, "VASP's_error_percent": {"HSE06": -5, "r²SCAN": -7, "PBEsol": -4}}}}, "²⁹Si": {"I": "1/2", "γ/2π_MHz/T": -8.465, "natural_abundance_percent": 4.6832, "tests_on_radicals": {"with s-like spin": {"all_electron_a_in_HSE06_MHz": -416, "VASP's_error_percent": {"HSE06": 1, "r²SCAN": -5, "PBEsol": 2}}, "with pure p spin": {"all_electron_a_in_HSE06_MHz": -145, "VASP's_error_percent": {"HSE06": 3, "r²SCAN": -15, "PBEsol": 8}}, "VASP's_error_in_b_in_HSE06_percent": -1}}}, "about_the_shells": "No symmetry was imposed on the runs. The approximate point group has those of the crystal's operations that keep the nearby atoms within 0.07 Å (0.2 Å in a flexible network, if its bonds match), and the main spins and their couplings within 15%, in HSE06 or on a mesh if one was run. Spins and tensors are averaged over it, since the supercell and its k-point often have less symmetry than the defect. Where they split like nuclei by more than that, the group found is too low. A shell is the nuclei of one element that lie about as far from the defect's middle and whose principal values match within about 5% of the largest, by symmetry or by chance. Its values are their mean, and its place, neighbours and axis are those of one of them. Only the defect's own atoms, those with the most spin and the most strongly coupled are given, and none that lies nearly as close to the defect's image in the next cell. The values are for one frozen structure, whose spin can be gathered on fewer atoms than ESR finds. A real centre that hops or tunnels between like distortions shows their average, and one on another of the host's sites may differ.", "approximate_point_group": "C3v", "shells": [{"nucleus": "¹⁹⁷Au", "count": 1, "role": "the defect's own and the one with the most spin in HSE06", "place_Å": "0.72 0.71 -0.71", "neighbours": "4 Si at 2.36 to 2.45 Å and 1 Li at 2.48 Å", "spin_on_each_atom": {"HSE06": 0.351, "DD-PBE0": 0.326, "r²SCAN": 0.33, "PBEsol": 0.288, "PBEsol on the mesh": 0.291}, "spin_in_its_sphere_in_HSE06": {"s": -0.005, "p": 0.143, "d": 0.102}, "isotropic_a_MHz": {"HSE06": -32.6, "DD-PBE0": -23.5, "r²SCAN": -30.6, "PBEsol": -11.5, "PBEsol on the mesh": -9.87}, "core's_part_of_a_in_HSE06_MHz": -7.05, "axial_b_MHz": {"HSE06": -8.48, "DD-PBE0": -7.66, "r²SCAN": -7.91, "PBEsol": -6.62, "PBEsol on the mesh": -5.09}, "principal_values_in_HSE06_MHz": [-49.5, -24.1, -24.1], "axis_of_b_in_HSE06": "0.58 0.58 -0.58"}, {"nucleus": "⁷Li", "count": 1, "role": "the defect's own", "place_Å": "-0.72 -0.71 0.71", "from_the_nearest_atom_with_the_most_spin_Å": 2.48, "neighbours": "9 Si at 2.47 to 2.76 Å and 1 Au at 2.48 Å", "spin_on_each_atom": {"HSE06": 0.031, "DD-PBE0": 0.032, "r²SCAN": 0.028, "PBEsol": 0.031, "PBEsol on the mesh": 0.034}, "spin_in_its_sphere_in_HSE06": {"p": 0.001}, "isotropic_a_MHz": {"HSE06": -1.69, "DD-PBE0": -0.97, "PBEsol": -0.67, "PBEsol on the mesh": 0.3}, "axial_b_MHz": {"HSE06": 0.14, "DD-PBE0": 0.14, "r²SCAN": 0.11, "PBEsol": 0.13, "PBEsol on the mesh": 0.2}, "principal_values_in_HSE06_MHz": [-1.84, -1.84, -1.4], "axis_of_b_in_HSE06": "0.58 0.58 -0.58", "quadrupole_coupling_eQVzz/h_MHz": {"HSE06": 0.14, "DD-PBE0": 0.14, "r²SCAN": 0.14, "PBEsol": 0.13, "PBEsol on the mesh": 0.12}}, {"nucleus": "²⁹Si", "count": 3, "place_Å": "1.99 -0.77 0.77", "from_the_nearest_atom_with_the_most_spin_Å": 2.45, "neighbours": "3 Si at 2.35 to 2.36 Å, 1 Au at 2.45 Å and 1 Li at 2.70 Å", "spin_on_each_atom": {"HSE06": 0.246, "DD-PBE0": 0.223, "r²SCAN": 0.233, "PBEsol": 0.193, "PBEsol on the mesh": 0.185}, "spin_in_its_sphere_in_HSE06": {"s": 0.014, "p": 0.092, "d": 0.003}, "isotropic_a_MHz": {"HSE06": -55.8, "DD-PBE0": -46.3, "r²SCAN": -55.3, "PBEsol": -38.5, "PBEsol on the mesh": -40.1}, "axial_b_MHz": {"HSE06": -14.7, "DD-PBE0": -13.1, "r²SCAN": -13.7, "PBEsol": -11.1, "PBEsol on the mesh": -10.4}, "principal_values_in_HSE06_MHz": [-85.1, -41.3, -40.9], "axis_of_b_in_HSE06": "0.63 -0.55 0.55"}, {"nucleus": "²⁹Si", "count": 1, "caution": "Some of these results are doubtful; see the notes after them.", "place_Å": "2.07 2.09 -2.08", "from_the_nearest_atom_with_the_most_spin_Å": 2.36, "neighbours": "3 Si at 2.33 Å and 1 Au at 2.36 Å", "spin_on_each_atom": {"HSE06": 0.018, "DD-PBE0": 0.024, "r²SCAN": 0.013, "PBEsol": 0.031, "PBEsol on the mesh": 0.057}, "spin_in_its_sphere_in_HSE06": {"s": -0.004, "p": -0.004, "d": 0.008}, "isotropic_a_MHz": {"HSE06": 17.7, "DD-PBE0": 13.6, "r²SCAN": 16.8, "PBEsol": 8.89, "PBEsol on the mesh": 4.85}, "axial_b_MHz": {"HSE06": 0.86, "DD-PBE0": 0.78, "r²SCAN": 1.12, "PBEsol": 0.69, "PBEsol on the mesh": -1.41}, "principal_values_in_HSE06_MHz": [19.4, 16.8, 16.8], "axis_of_b_in_HSE06": "0.58 0.58 -0.58", "notes_on_the_results": {"caution": ["Between the one k-point and the mesh, PBEsol differs by over a third in this shell's largest hyperfine coupling, so every method is rough there."]}}, {"nucleus": "²⁹Si", "count": 6, "place_Å": "-3.45 4.72 0.72", "from_the_nearest_atom_with_the_most_spin_Å": 5.95, "neighbours": "4 Si at 2.36 Å", "spin_on_each_atom": {"HSE06": 0.032, "DD-PBE0": 0.033, "r²SCAN": 0.033, "PBEsol": 0.032, "PBEsol on the mesh": 0.03}, "spin_in_its_sphere_in_HSE06": {"s": 0.003, "p": 0.013, "d": 0.001}, "isotropic_a_MHz": {"HSE06": -10.9, "DD-PBE0": -10.4, "r²SCAN": -12.7, "PBEsol": -10.9, "PBEsol on the mesh": -11.3}, "axial_b_MHz": {"HSE06": -2.21, "DD-PBE0": -2.19, "r²SCAN": -2.23, "PBEsol": -2.1, "PBEsol on the mesh": -1.86}, "principal_values_in_HSE06_MHz": [-15.4, -8.87, -8.6], "axis_of_b_in_HSE06": "-0.60 0.61 0.51"}, {"nucleus": "²⁹Si", "count": 3, "place_Å": "0.67 3.40 -3.40", "from_the_nearest_atom_with_the_most_spin_Å": 3.8, "neighbours": "4 Si at 2.33 to 2.36 Å", "spin_on_each_atom": {"HSE06": 0.022, "DD-PBE0": 0.023, "r²SCAN": 0.025, "PBEsol": 0.024, "PBEsol on the mesh": 0.026}, "spin_in_its_sphere_in_HSE06": {"s": 0.002, "p": 0.01}, "isotropic_a_MHz": {"HSE06": -7.66, "DD-PBE0": -6.94, "r²SCAN": -9.49, "PBEsol": -6.45, "PBEsol on the mesh": -6.8}, "axial_b_MHz": {"HSE06": -1.7, "DD-PBE0": -1.72, "r²SCAN": -1.82, "PBEsol": -1.68, "PBEsol on the mesh": -1.53}, "principal_values_in_HSE06_MHz": [-11.1, -5.98, -5.95], "axis_of_b_in_HSE06": "0.61 -0.56 0.56"}, {"nucleus": "²⁹Si", "count": 3, "place_Å": "-3.51 -3.50 -2.03", "from_the_nearest_atom_with_the_most_spin_Å": 6.11, "neighbours": "4 Si at 2.33 to 2.35 Å", "spin_on_each_atom": {"HSE06": 0.022, "DD-PBE0": 0.022, "r²SCAN": 0.023, "PBEsol": 0.022, "PBEsol on the mesh": 0.022}, "spin_in_its_sphere_in_HSE06": {"s": 0.002, "p": 0.01, "d": 0.001}, "isotropic_a_MHz": {"HSE06": -6.23, "DD-PBE0": -5.93, "r²SCAN": -7.56, "PBEsol": -6.09, "PBEsol on the mesh": -6.02}, "axial_b_MHz": {"HSE06": -1.64, "DD-PBE0": -1.64, "r²SCAN": -1.68, "PBEsol": -1.58, "PBEsol on the mesh": -1.49}, "principal_values_in_HSE06_MHz": [-9.52, -4.66, -4.51], "axis_of_b_in_HSE06": "0.59 0.59 0.55"}, {"nucleus": "²⁹Si", "count": 6, "place_Å": "-2.08 3.35 -0.64", "from_the_nearest_atom_with_the_most_spin_Å": 3.84, "neighbours": "4 Si at 2.35 to 2.36 Å", "spin_on_each_atom": {"HSE06": 0.036, "DD-PBE0": 0.037, "r²SCAN": 0.034, "PBEsol": 0.037, "PBEsol on the mesh": 0.036}, "spin_in_its_sphere_in_HSE06": {"s": 0.001, "p": 0.009, "d": 0.004}, "isotropic_a_MHz": {"HSE06": -5.2, "DD-PBE0": -4.87, "r²SCAN": -6.66, "PBEsol": -4.99, "PBEsol on the mesh": -6.6}, "axial_b_MHz": {"HSE06": -1.79, "DD-PBE0": -1.73, "r²SCAN": -1.66, "PBEsol": -1.6, "PBEsol on the mesh": -1.47}, "principal_values_in_HSE06_MHz": [-8.77, -3.55, -3.28], "axis_of_b_in_HSE06": "-0.63 0.63 -0.45"}], "agreement_between_methods": {"about": "Each is against HSE06. The overlap is 1 − Σ|s − s′|/Σ(|s| + |s′|) over all atoms, and is 1 where their spins are the same. The counts and the mean are over the shells above that have a principal value of 5 MHz or more in HSE06, and the mean is of the changes' sizes, in the principal value whose axis lies nearest to that of HSE06's largest.", "DD-PBE0": {"overlap_of_the_atoms'_spins": 0.95, "shells_with_the_same_sign_of_a": "7 of 7", "same_strongest_shell": true, "mean_change_in_the_largest_principal_value_percent": 11}, "r²SCAN": {"overlap_of_the_atoms'_spins": 0.96, "shells_with_the_same_sign_of_a": "7 of 7", "same_strongest_shell": true, "mean_change_in_the_largest_principal_value_percent": 10}, "PBEsol": {"overlap_of_the_atoms'_spins": 0.89, "shells_with_the_same_sign_of_a": "7 of 7", "same_strongest_shell": true, "mean_change_in_the_largest_principal_value_percent": 21}}, "host_crystal": {"space_group": "Fd-3m", "primitive_cell_Å": ["0.0000 2.7221 -2.7221", "-2.7221 -2.7221 0.0000", "0.0000 2.7221 2.7221"], "supercell_matrix": [[-3, -6, -3], [-3, 0, 3], [-3, 0, -3]], "nearest_image_Å": 16.3}, "run_times": ["a rough start in PBEsol or PBEsol+U, an HSE06 relaxation, and the couplings in HSE06 and then in the three other methods, and in PBEsol on a mesh, in VASP (217 atoms): 9,437 s on 32 vCPUs (Intel Xeon).", "a rough start in PBEsol or PBEsol+U and an HSE06 relaxation of the other state, in VASP (217 atoms): 6,071 s on 32 vCPUs (AMD EPYC)."]}